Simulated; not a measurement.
{"formula": "Y5SiSe4", "space_group": "I4/m", "property": "optical response and colour of a metal", "method": {"name": "r²SCAN", "program": "dft", "known_error": "In our tests on 21 metals, its reflectance near 633 nm missed the measured one by 4 percentage points in the median, but by 19 to 28 in copper, TiN and AuAl₂, and in an earlier test by 38 in VN."}, "notes": ["The spectrum is that of independent particles, without local fields or spin–orbit coupling. The free electrons' damping isn't calculated, but taken as 0.1 eV. The transitions between bands are smeared by 0.1 eV, and their lifetimes, which would smooth peaks and dips, are left out.", "A reflectance is a flat surface's at normal incidence, and the colour is that of its mirror reflection in daylight. They and ε are means over polarisations. The film is free-standing and has that mean ε, and the sunlight is AM1.5G. The sphere is far smaller than the wavelength, and a value for a range is a mean over photon energy. The dip is the lowest clear local minimum from 390 to 750 nm, and its place is only rough.", "The lowest plasmon is taken as the first energy at which ε₁ rises through zero with an ε₂ under 2, or under 5 if that zero is sharp. The strongest peak of energy loss can lie far higher."], "structure": {"cell": {"a": 9.165, "c": 5.775}, "sites": [["Y", "2a", 0, 0, 0], ["Y", "8h", 0.2119, 0.4035, 0], ["Si", "2b", 0, 0, 0.5], ["Se", "8h", 0.097, 0.697, 0]], "relaxed_in": "r²SCAN", "starting_structure": "a calculated one from the Alexandria database"}, "values": {"unscreened_plasma_energy_of_free_electrons_eV": 4.61, "least_unscreened_plasma_energy_over_polarisations_eV": 4.36, "polarisation_of_plasmon_and_onset": "along c", "lowest_plasmon_eV": 1.7, "interband_onset_eV": null, "width_of_clear_window_above_plasmon_eV": 0.0, "reflectance_percent": {"450 nm": 25, "550 nm": 25, "633 nm": 18, "650 nm": 16}, "permittivity_at_633_nm": {"ε1": 3.4, "ε2": 3.3}, "dip_in_reflectance": {"wavelength_nm": 700, "reflectance_percent": 12}, "interband_ε2": {"0.5 eV": 14, "0.75 eV": 5.8, "1 eV": 3.5, "1.25 eV": 2.2, "1.5 eV": 1.6, "2 eV": 3.3, "3 eV": 5.7, "5 eV": 6.7}, "colour_CIELAB": {"L*": 56, "a*": -8, "b*": -3, "C*": 9}, "sunlight_absorbed_by_an_opaque_piece_percent": 52, "daylight_through_a_10_nm_film_percent": 60, "width_of_hyperbolic_range_eV": 0.0, "absorption_of_a_small_sphere_in_water_um2_per_um3": {"400 to 700 nm": 17, "700 to 1350 nm": 24}, "mean_interband_ε2_from_800_to_2500_nm": 4.6}, "ground_state": {"method": "r²SCAN", "program": "dft", "energy_above_hull_meV_per_atom": 0, "magnetic_order": "none"}, "notes_on_the_results": {"notes": ["The free electrons' plasma energy is 4.61 eV (4.4 across c and 5.1 along c). The plasmon is given for light polarised along c, where the crystal conducts best. With the transitions between bands, the lowest plasmon lies at 1.70 eV, where that polarisation's ε₁ rises through zero and ε₂, with the free electrons' part, is 1.7. By axis, the lowest plasmons are: 1.69 eV across c and 1.70 eV along c.", "Up to 8 eV, the mean ε₂ of the transitions between bands has a local peak of 7.5 at 5.5 eV. For light polarised along c, the ε₂ of the transitions between bands is already over 1 at 0.3 eV, the lowest energy that is looked at, so no onset is given. But it falls under 1 higher up. Counting only energies below 5 eV, it stays there longest from 1.25 eV, and that stretch ends at 1.65 eV. It is over 1 at the plasmon, so no clear window, in which it would stay under 1, opens there.", "Between 0.5 and 5 eV, a small sphere of it in water absorbs with its most prominent peak at 1.51 eV, where its cross-section for each volume is 75 μm² per μm³ and ε is −3.5 + 1.7i for the polarisation that absorbs most. The sphere's plasmon needs ε₁ near −3.5 and a small ε₂.", "From 7.31 eV to 7.49 eV, ε₁ is negative for one polarisation and positive for another. But to count as hyperbolic it has to be larger in size than ε₂ in both, and no such range is 0.05 eV wide. Within that stretch it comes nearest at 7.44 eV, where ε is 0.28 + 7.2i across c and −0.27 + 6.6i along c."]}, "run_times": {"this_property": ["r²SCAN single point with independent-particle optics (10 atoms, 256 k-points, 128-point k-mesh for the optics, 157 bands, k·p interpolation between the k-points): 1.9 min on 4 vCPUs (AMD EPYC)."]}}